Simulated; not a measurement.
{"formula": "P2O5", "space_group": "Fdd2", "property": "elastic stiffness", "method": {"name": "r²SCAN, from the stresses under strains of about 1% with the atoms relaxed, at 0 K", "program": "dft", "known_error": "In our tests of r²SCAN on semiconductors and insulators without moments, the bulk modulus was typically 6% from the measured one (167 crystals), and the shear modulus 4%, mostly too high (57)."}, "notes": ["The constants are the independent ones, in Voigt's notation, with x along a and y in the plane of a and b.", "The first three moduli are a polycrystal's, as Hill's means of Reuss's and Voigt's bounds, and they give the sound speeds and the Debye temperature. The hydrostatic bulk modulus is a single crystal's, in the limit of zero pressure. The minimum conductivity is Cahill's estimate of what vibrations alone would carry in the same solid fully disordered, at high temperature, and isn't the crystal's.", "An elastically stable crystal can still have unstable vibrations.", "The remaining notes are on the crystal's structure and ground state.", "A real form can lie above another if it is made at high pressure or temperature. DFT can also misrank two forms, as r²SCAN puts rutile above anatase, and hcp Co above bcc.", "The gap in r²SCAN is typically 20 to 30% too narrow, by our tests."], "caution": "Some of these results are doubtful; see the notes after them.", "structure": {"cell": {"a": 8.137, "b": 16.367, "c": 5.32}, "sites": [["P", "16b", 0.0802, 0.0753, 0], ["O", "8a", 0, 0, 0.1431], ["O", "16b", 0.0709, 0.3637, 0.4746], ["O", "16b", 0.0842, 0.3062, 0.0188]], "relaxed_in": "r²SCAN", "starting_structure": "a measured one from the Crystallography Open Database"}, "values": {"bulk_modulus_GPa": 43.2, "shear_modulus_GPa": 25.3, "young_modulus_GPa": 63.6, "poisson_ratio": 0.25, "elastically_stable": true, "elastic_constants_GPa": {"C11": 115, "C12": 41.2, "C13": 35.5, "C22": 159, "C23": 11.7, "C33": 35.9, "C44": 8.3, "C55": 40.0, "C66": 39.2}, "density_g_per_cm3": 2.66, "hydrostatic_bulk_modulus_GPa": 32.3, "bulk_modulus_bounds_GPa": [32.3, 54.1], "shear_modulus_bounds_GPa": [18.4, 32.3], "universal_anisotropy_index": 4.4, "bulk_over_shear_modulus": 1.7, "young_moduli_along_x_y_z_GPa": [74.1, 144, 24.9], "linear_compressibilities_along_x_y_z_per_TPa": [-1.58, 4.64, 27.9], "longitudinal_sound_speed_km_per_s": 5.38, "transverse_sound_speed_km_per_s": 3.09, "mean_sound_speed_km_per_s": 3.43, "debye_temperature_K": 438, "minimum_lattice_thermal_conductivity_W_per_m_K": 1.2}, "measured": ["Measured on P2O5 (amorphous): Debye temperature 307 K (from elastic constants).", "Measured on P2O5 (amorphous): Poisson's ratio 0.29 (293 K).", "Measured on P2O5 (amorphous): Young's modulus 31.3 GPa (293 K).", "Measured on P2O5 (amorphous): Young's modulus 31.1 GPa.", "Measured on P2O5 (amorphous): bulk modulus 25.3 GPa.", "Measured on P2O5 (amorphous): bulk modulus 24.8 GPa (293 K).", "Measured: density 2.72 g/cm³ (O-form, orthorhombic).", "Measured: density 2900 kg/m³ (three-dimensional framework form).", "Measured on P2O5 (amorphous): longitudinal speed of sound 3936 m/s, or 3.936 km/s.", "Measured on P2O5 (amorphous): longitudinal speed of sound 3936 m/s.", "Measured on P2O5 (amorphous): shear modulus 12.1 GPa."], "ground_state": {"method": "r²SCAN", "program": "dft", "energy_above_hull_meV_per_atom": 7, "magnetic_order": "none"}, "notes_on_the_results": {"notes": ["The crystal is so anisotropic that its polycrystal's moduli are only a rough guide.", "The remaining notes are on the crystal's structure and ground state.", "The crystal lies 7 meV per atom above another structure of this formula, a measured one (COD 2003536) in space group Pnma, whose strongest bonds, judged by their lengths, form layers."]}, "run_times": {"this_property": ["r²SCAN relaxation in a fixed cell for the elastic constants, 7 runs (14 atoms, 96 k-points): from 6 s (1 step) to 17 s (7 steps) on 16 vCPUs (AMD EPYC), summing to 85 s."]}}